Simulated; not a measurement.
{"formula": "Ni5Cu2Al", "space_group": "Pbam", "property": "plasma frequency and Fermi velocity", "method": {"name": "r²SCAN", "program": "The DFT code and BoltzTraP2 26.3.1", "known_error": "In our tests on 28 metals, its plasma frequencies missed the measured ones by 13% in the median and were mostly too high, most of all in the magnets Fe and FeSn, at 1.7 and 2.6 times the measured."}, "notes": ["BoltzTraP2 interpolated the bands from 520 irreducible k-points. The sums over the Fermi surface are at 300 K, without spin–orbit coupling. The plasma frequency is Drude's, unscreened. All electrons are taken to have one mean free path λ, which isn't calculated. Correlations that make electrons heavier are left out.", "These are the figures of the magnetic order that is given, and can change much with that order."], "caution": "The crystal's structure or ground state is in some doubt; see the notes after the results.", "values": {"plasma_frequency_eV": 4.14, "rms_fermi_velocity_1e5_m_per_s": 3.31, "resistivity_times_mean_free_path_1e-16_ohm_m2": 11.2, "lowest_plasma_frequency_eV": 3.8, "highest_plasma_frequency_eV": 4.38, "resistivity_times_mean_free_path_along_best_axis_1e-16_ohm_m2": 9.58, "resistivity_times_mean_free_path_along_worst_axis_1e-16_ohm_m2": 12.4, "spin_polarisation_of_current_percent": 36}, "structure": {"cell": {"a": 4.946, "b": 9.89, "c": 3.576}, "sites": [["Ni", "2a", 0, 0, 0], ["Ni", "4g", 0.0149, 0.2499, 0], ["Ni", "4h", 0.2383, 0.6242, 0.5], ["Cu", "4h", 0.2346, 0.8721, 0.5], ["Al", "2c", 0, 0.5, 0]], "relaxed_in": "r²SCAN", "starting_structure": "a calculated one from the Alexandria database"}, "ground_state": {"method": "r²SCAN", "program": "dft", "energy_above_hull_meV_per_atom": 75, "magnetic_order": "ferromagnetic"}, "notes_on_the_results": {"notes": ["The plasma frequency is 4.38 eV along a, 4.23 along b and 3.80 along c, with a root mean square of 4.14.", "The resistivity times λ is 9.58 × 10⁻¹⁶ Ω m² along a, 11.9 along b and 12.4 along c, with a harmonic mean of 11.2.", "The mean plasma frequency is 3.42 eV for the majority spin and 2.34 eV for the minority spin, which add in squares. In these sums the two spins have 0.26 and 0.40 states per eV and atom, with root-mean-square velocities of 4.35 and 2.40 × 10⁵ m/s. With one relaxation time, the current's spin polarisation is 36%, in favour of the majority spin.", "The remaining notes are on the crystal's structure and ground state.", "Another structure of this formula, one from Alexandria in space group I4/mmm, lies 42 meV per atom below the crystal.", "DFT often gives a metal weak moments that the real one lacks, so this one's may not be real."]}, "run_times": {"this_property": ["r²SCAN single point with band energies, 8 runs (16 atoms, 512 k-points, spin-polarised): from 55 s (bands at 160 k-points) to 86 s (bands at 260 k-points) on 16 vCPUs (Intel Xeon), summing to 8.8 min.", "BoltzTraP2, band interpolation and Boltzmann transport, 3 runs (16 atoms): from 13 s (31 bands, 88 irreducible k-points) to 19 s (33 bands, 520 irreducible k-points) on 4 vCPUs (AMD EPYC), summing to 48 s.", "Together these used 2.4 vCPU-hours."]}}